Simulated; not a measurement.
{"material": "amorphous Ge₂₂Sb₁₈Se₆₀", "nominal_atomic_percent": {"Ge": 22.0, "Sb": 18.0, "Se": 60.0}, "how_its_cells_were_made": "A learned potential (a NEP) cooled 6 melts of about 100 atoms (starting temperature 1200 K) at 0.7 K/ps, under 0.3 GPa, and another, PET-MAD, annealed them. VASP, in r²SCAN+rVV10 without spin, then relaxed each glass's atoms and volume at 0 K. The melts were cooled under a load, which was chosen to bring six trial glasses near their measured densities. So fast a quench leaves more disorder than a real glass has, and the composition may really crystallise or unmix.", "cell": "Number 4 of 6. One cell's values scatter about the glass's.", "atoms_in_the_cell": {"Ge": 22, "Sb": 18, "Se": 60}, "structure": {"method": "A learned potential's quench, last relaxed in r²SCAN+rVV10 by our DFT code.", "cubic_cell_side_angstrom": 14.513, "positions_angstrom": {"Ge": [[2.84, 13.31, 12.57], [8.82, 10.69, 10.05], [8.21, 12.32, 13.24], [3.03, 10.61, 5.6], [2.24, 3.23, 3.71], [5.44, 13.74, 0.78], [13.01, 2.92, 13.87], [12.57, 5.26, 9.8], [3.39, 14.5, 3.91], [12.95, 5.01, 6.71], [11.91, 9.83, 8.9], [4.24, 1.73, 13.0], [13.32, 12.22, 6.23], [8.16, 5.04, 3.59], [12.17, 0.14, 0.7], [6.93, 2.54, 10.2], [9.92, 13.84, 5.87], [4.22, 7.42, 10.66], [8.69, 9.11, 1.28], [10.39, 9.06, 12.93], [5.82, 4.97, 12.96], [4.4, 7.83, 7.59]], "Sb": [[1.41, 8.92, 2.41], [6.1, 11.12, 3.49], [1.07, 10.28, 8.85], [2.73, 5.67, 0.34], [5.16, 6.14, 4.4], [1.84, 1.56, 14.35], [11.28, 8.56, 2.34], [8.98, 9.81, 6.48], [2.08, 1.89, 6.79], [11.77, 11.83, 2.94], [13.64, 6.35, 13.62], [10.63, 2.21, 3.15], [3.47, 9.54, 13.58], [12.55, 10.9, 11.26], [11.77, 5.8, 3.24], [9.28, 5.31, 11.15], [8.66, 14.28, 9.25], [9.86, 2.78, 7.17]], "Se": [[6.2, 11.62, 0.17], [0.49, 3.56, 12.8], [6.22, 1.26, 14.35], [1.12, 10.01, 0.08], [0.77, 1.52, 4.53], [11.9, 1.0, 13.0], [1.15, 4.72, 2.22], [12.14, 13.96, 4.67], [7.0, 6.89, 2.69], [14.51, 4.73, 8.51], [13.45, 10.56, 4.43], [6.31, 7.59, 6.26], [2.3, 7.75, 12.01], [13.05, 7.15, 11.21], [11.22, 3.47, 10.61], [5.96, 13.78, 3.15], [4.8, 9.34, 9.35], [7.27, 10.52, 11.77], [4.15, 0.57, 6.2], [8.84, 1.56, 4.97], [13.68, 8.79, 7.78], [6.09, 7.2, 12.13], [5.21, 11.4, 5.93], [8.96, 3.73, 1.81], [2.65, 11.05, 3.3], [1.76, 12.01, 7.02], [10.02, 0.06, 1.72], [13.44, 2.01, 1.56], [6.51, 3.98, 4.9], [3.06, 13.49, 0.5], [7.56, 11.26, 8.08], [4.45, 0.02, 11.35], [2.8, 11.19, 11.64], [10.42, 12.33, 10.93], [9.86, 8.63, 9.34], [2.68, 4.29, 5.8], [7.94, 3.92, 12.98], [5.04, 4.57, 0.68], [13.44, 12.72, 1.1], [3.98, 2.12, 2.65], [14.19, 12.3, 9.75], [8.88, 1.31, 11.24], [12.44, 8.62, 14.5], [8.61, 11.29, 4.29], [0.78, 14.45, 12.58], [8.92, 7.46, 13.97], [7.23, 1.41, 7.87], [4.22, 3.77, 11.69], [3.79, 5.91, 8.86], [7.76, 4.75, 9.24], [9.97, 10.98, 0.02], [11.23, 6.07, 7.98], [12.33, 2.87, 5.99], [10.92, 0.48, 8.0], [3.64, 7.76, 1.71], [13.63, 6.46, 4.97], [11.62, 4.84, 14.14], [11.02, 11.43, 7.29], [2.5, 8.35, 6.19], [9.85, 5.89, 5.02]]}}, "density": {"method": "The volume that VASP's r²SCAN+rVV10 gave after the learned potential's quench.", "known_error": "It was about 4% under the measured density in 32 chalcogenide glasses and films.", "g_per_cm3": 4.63}, "thermal_conductivity": {"method": "Calculated by the harmonic theory of Allen and Feldman, in r²SCAN+rVV10 without spin, by our plane-wave PAW DFT code. That relaxed the cell's atoms again at its volume, to 0.003 eV/Å, and found its force constants by perturbation theory, at 300 eV and Γ. They were interpolated to 4×4×4 wavevectors, with the long-ranged forces of the Born charges. A mode's diffusivity sums its couplings to the others by the heat flux, and we gave that sum's delta function a Gaussian's standard deviation of 0.38 meV, which is four spacings of the lower half of the modes. The modes have Bose–Einstein statistics, and the structure is frozen at every temperature. Anharmonicity, the long free paths of sound waves, any electrons' heat and a film's interfaces are left out.", "known_error": "It usually reads low, and it failed its check on changes. For about 35 chalcogenide glasses and films at room temperature, it gave a median of about 0.75 of the measured value, and 0.6 to 1.15 for eight in ten. Most bulk selenides read about 0.7, as did Ge₂Sb₂Te₅, the best-measured film, while one laboratory's films and two Te-rich glasses mostly read high. It followed the changes among bulk Ge–Ga–Se glasses, but among like tellurides it did worse than assuming none. Other temperatures are unchecked, and many such glasses soften or crystallise below 600 K.", "cautions": ["Some of these results are doubtful; see the notes after them."], "at_300_k_w_per_m_k": 0.148, "along_x_y_and_z_at_300_k_w_per_m_k": [0.131, 0.139, 0.174], "by_temperature_w_per_m_k": {"100 K": 0.134, "150 K": 0.142, "200 K": 0.145, "250 K": 0.147, "300 K": 0.148, "400 K": 0.149, "500 K": 0.149, "600 K": 0.15}, "notes_on_the_results": {"cautions": ["In this cell, some interpolated modes away from Γ are imaginary, and are left out."]}}, "dielectric_response": {"method": "Perturbation theory in r²SCAN+rVV10 by our DFT code, on one shifted k-point, with the ions' part from the harmonic modes at Γ. One soft mode can dominate that part in a cell.", "known_error": "These weren't checked against measurements, and defect levels in a quenched cell's gap can inflate them. In 99 chalcogenide cells the electronic constant was a median 6% above that of a method in VASP, and the static one 9%.", "electronic_dielectric_constant": 8.28, "static_dielectric_constant": 17.0, "mean_born_charges_e": {"Ge": 2.26, "Sb": 2.47, "Se": -1.57}}, "run_times": ["r²SCAN+rVV10 relaxation, perturbation theory with a field and Allen–Feldman sums in our DFT code (100 atoms): 1,225 s on 16 vCPUs (AMD EPYC)."]}